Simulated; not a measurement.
{"formula": "La6Pt3C", "space_group": "P2_1/c", "property": "electric field gradients and quadrupole couplings", "method": {"name": "r²SCAN", "program": "dft", "known_error": "These runs use's own PAW data, which differ from the ground state's."}, "notes": ["The gradients are for atoms at rest. Vzz is the tensor's principal value of largest size. A coupling is the size of eQVzz/h, for the isotope's tabulated quadrupole moment Q (Stone, IAEA, INDC(NDS)-0833, 2021). A site's number counts its element's sites in the structure's order.", "Spin–orbit coupling is left out, which can move the gradients at and beside Pt. In our tests it moved some heavy elements' by next to nothing, and Bi's in Bi₂Se₃ by over half.", "At La1, La2, La3 and C, a coarser mesh of k-points may change the gradient by up to a quarter, or by 0.04 × 10²¹ V/m² where it is small."], "structure": {"cell": {"a": 6.998, "b": 7.586, "c": 12.545, "beta": 122.6}, "sites": [["La", "4e", 0.1301, 0.0514, 0.2657], ["La", "4e", 0.2725, 0.6695, 0.0759], ["La", "4e", 0.4024, 0.1946, 0.0633], ["Pt", "2a", 0, 0, 0], ["Pt", "4e", 0.3063, 0.0984, 0.7624], ["C", "2d", 0.5, 0, 0.5]], "relaxed_in": "r²SCAN", "starting_structure": "a calculated one from the Alexandria database"}, "values": {"sites": {"La1": {"Vzz_1e21_V_per_m2": -17.2, "asymmetry": 0.72, "isotope": "139La", "quadrupole_coupling_size_MHz": 85.8, "highest_NQR_line_MHz": 17.4}, "La2": {"Vzz_1e21_V_per_m2": -16.6, "asymmetry": 0.18, "isotope": "139La", "quadrupole_coupling_size_MHz": 82.6, "highest_NQR_line_MHz": 17.7}, "La3": {"Vzz_1e21_V_per_m2": -17.9, "asymmetry": 0.41, "isotope": "139La", "quadrupole_coupling_size_MHz": 89.3, "highest_NQR_line_MHz": 18.8}, "Pt1": {"Vzz_1e21_V_per_m2": 9.9, "asymmetry": 0.47, "Vzz_axis": "at 25° to its shortest bond (to La)"}, "Pt2": {"Vzz_1e21_V_per_m2": 22.2, "asymmetry": 0.62, "Vzz_axis": "towards a neighbouring La"}, "C": {"Vzz_1e21_V_per_m2": -0.69, "asymmetry": 0.71}}}, "ground_state": {"method": "r²SCAN", "program": "dft", "energy_above_hull_meV_per_atom": 55, "magnetic_order": "none"}, "notes_on_the_results": {"notes": ["By Löwdin's projections in the DFT code, Pt1's d orbitals hold 9.00 electrons, and dxy + dx²−y² − (dxz + dyz)/2 − dz² is +0.01, with z along the axis of Vzz; Pt2's d orbitals hold 8.99 electrons, and dxy + dx²−y² − (dxz + dyz)/2 − dz² is +0.05, with z along the axis of Vzz. These counts move charge from anions to cations, so they compare only between sites with like neighbours, and to about 0.03 electron. A positive imbalance makes Vzz more positive, but uneven p orbitals, which aren't counted, often outweigh it.", "The gradient at Pt1 and Pt2 is what is left of large parts that cancel.", "We haven't compared a gradient at Pt1 and Pt2 with measurement, so the known error doesn't cover it."]}, "run_times": {"this_property": ["r²SCAN single point with electric field gradients (20 atoms, 336 k-points): 37 s on 16 vCPUs (Intel Xeon).", "r²SCAN single point with electric field gradients on a coarser k-mesh as a check (20 atoms, 168 k-points): 4.0 min on 4 vCPUs (Intel Xeon).", "r²SCAN single point (20 atoms, 168 k-points): 94 s on 16 vCPUs (Intel Xeon).", "Together these used 51 vCPU-minutes."]}}